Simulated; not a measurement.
{"formula": "Ba3Dy4O9", "space_group": "R32", "property": "point defect", "of": {"defect": "O vacancy", "site_is_one_of": [["O", "9d", 0.5647, 0, 0], ["O", "18f", 0.0138, 0.4445, 0.4439]]}, "method": {"name": "DD-RSH-CAM supercell at one k-point, with the atoms held where r²SCAN left them after a search in PBEsol, and corrected for its size", "program": "VASP 6.6.1, with our DFT code for the band gap and the permittivities, and pydefect 0.10.1 for the correction", "known_error": "Seven anion vacancies' levels were 0.2 eV from measured ones on average."}, "notes": ["Charges from +2 to 0 were calculated, in a supercell of 64 atoms whose images lie 11.0 Å apart. There, at one mean-value k-point, away from Γ, VASP relaxed eight defect structures with PBEsol, and then, with r²SCAN, the best at each charge that the defect held. A relaxation stops, often at its first step in the second functional, once it is predicted to gain under 4 meV more in the first or 8 meV in the second, and that gain is counted. One that runs out of steps may have up to 50 meV left. The size correction (after Kumagai and Oba) uses a static permittivity taken as 20 to 90 by axis. In our DFT code's perturbation theory with r²SCAN a polar vibration is too near zero in frequency to fix the permittivity, and that vibration is taken as real and very soft.", "In our tests on nine oxides of Zn, Cd or main-group metals, DD-RSH-CAM's gap was always wider than the measured one, by 0.7 eV on average. So this gap may be too wide, and levels may lie nearer one edge or both than is given.", "The remaining notes are on the crystal's structure and ground state.", "A measured crystal that otherwise matches it is reported with a distortion to a lower symmetry, which the calculated one lacks.", "Dy is calculated as trivalent, with its 4f electrons held in the core, so their moment and levels are left out. Its PAW file is pslibrary's, regenerated with an added f projector that was set by agreement with VASP.", "The gap in r²SCAN is usually too narrow, but the 4f levels that are left out, above all Pr's and Tb's, can really lie inside a wide gap, and make the real one narrower still."], "caution": "Some of these results are doubtful; see the notes after them.", "structure": {"cell": {"a": 6.094, "c": 25.412}, "sites": [["Ba", "3a", 0, 0, 0], ["Ba", "6c", 0, 0, 0.4171], ["Dy", "6c", 0, 0, 0.1565], ["Dy", "6c", 0, 0, 0.2819], ["O", "9d", 0.5647, 0, 0], ["O", "18f", 0.0138, 0.4445, 0.4439]], "relaxed_in": "r²SCAN", "starting_structure": "a measured one from the Crystallography Open Database"}, "values": {"host_band_gap_eV": 6.02, "stable_charges": [2, 1, 0], "further_charges_may_be_stable": true, "transition_levels": [{"charges": "+2/+1", "above_valence_band_eV": 3.87, "below_conduction_band_eV": 2.15}, {"charges": "+1/0", "above_valence_band_eV": 4.9, "below_conduction_band_eV": 1.12}]}, "ground_state": {"method": "r²SCAN", "program": "our DFT code", "energy_above_hull_meV_per_atom": 21, "magnetic_order_without_4f_moments": "none"}, "notes_on_the_results": {"notes": ["The perfect crystal gains by a distortion that a defect or a carrier set off in another calculation, so it is probably unstable at 0 K, and these numbers are for the undistorted form.", "VASP then ran DD-RSH-CAM on three of the defect's structures and on the perfect cell, with the atoms held. Those are the states that were stable in r²SCAN or might become so, and the hybrid hasn't tested any other charge. The valence-band top is the perfect cell's highest level, moved by r²SCAN's step from its k-point to the true top, and the gap of 6.0 eV is DD-RSH-CAM's by our DFT code. The 4f electrons of Dy are held in the core, so any band edge, level or trapping that they would bring is left out. DD-RSH-CAM's share of exact exchange falls from 100% at short range to 25% at long range, which is the inverse of the crystal's electronic permittivity, and is half way between at 0.4 Å.", "As the Fermi level rises through the gap, the defect's charge goes from +2 to +1, then 0. (+2/+1) lies 3.87 eV above the valence-band top and 2.15 eV below the conduction-band bottom. (+1/0) lies 4.90 eV above the valence-band top and 1.12 eV below the conduction-band bottom. No negative state was found to be stable in the gap.", "Counting from the valence-band top, the study from r²SCAN's energies, in HSE06's gap of 4.7 eV, has (+2/+1) at 3.03 eV; (+1/0) at 3.93 eV. That puts (+2/+1) 1.68 eV and (+1/0) 0.78 eV below HSE06's conduction-band bottom.", "At a charge of +2, its 2 nearest Dy (at first 2.23 Å away) move about 0.15 Å outwards, and its nearest Ba (at first 2.65 Å away) moves about 0.15 Å outwards. At a charge of +1, with one unpaired electron and 53% of the atoms' spin on two Dy, its 2 nearest Dy (at first 2.23 Å away) move about 0.1 Å outwards, and its nearest Ba (at first 2.65 Å away) moves about 0.05 Å outwards. At a charge of 0, its 2 nearest Dy (at first 2.23 Å away) move about 0.05 Å outwards, and its nearest Ba (at first 2.65 Å away) moves about 0.05 Å outwards.", "It didn't settle on every site, so a lower one may have been missed. No run was made at a negative charge, since the search stops where PBEsol shows no level of the defect's own for more electrons, so such a state isn't ruled out.", "The remaining notes are on the crystal's structure and ground state.", "The crystal's relaxation began in space group R3 with 16 atoms in the primitive cell, and ended within 0.03 Å of the higher symmetry of space group R32."]}, "run_times": {"this_property": ["Our DFT code, r²SCAN DFPT permittivity and Born charges with their ground state (16 atoms, 32 k-points, 144-point k-mesh for the field's response in a reduced basis): 2.4 min on 16 vCPUs (AMD EPYC).", "Our DFT code, RPA@r²SCAN dielectric matrix at one q-point with its ground state (16 atoms, 4 k-points, 1,136 empty bands, 150 eV screening cutoff): 50 s on 16 vCPUs (Intel Xeon).", "Our DFT code, DD-RSH-CAM single point (16 atoms, 25 k-points): 3.4 min on 16 vCPUs (Intel Xeon).", "Our DFT code, DD-RSH-CAM's screened stand-in single point with band energies (16 atoms, 25 k-points, bands at 5 k-points): 2.2 min on 16 vCPUs (AMD EPYC).", "Our DFT code, r²SCAN single point (16 atoms, 32 k-points): 12 s on 4 vCPUs (AMD EPYC).", "Our DFT code, r²SCAN single point (16 atoms, 196 k-points): 11 s on 16 vCPUs (AMD EPYC).", "Our DFT code, HSE06 single point with band energies (16 atoms, 25 k-points, bands at 5 k-points): 2.2 min on 16 vCPUs (AMD EPYC).", "Our DFT code, r²SCAN single point with band energies (16 atoms, 81 k-points, bands at 4 k-points): 20 s on 4 vCPUs (AMD EPYC).", "Our DFT code, r²SCAN DFPT Γ-point phonons, permittivity and Born charges with their ground state (16 atoms, 32 k-points, 144-point k-mesh for the field's response in a reduced basis): 8.0 min on 16 vCPUs (AMD EPYC).", "pydefect, finite-size charge corrections, 10 runs: 2 to 3 s each on 4 vCPUs (AMD EPYC), summing to 25 s.", "Its runs, timed or not, include those on the perfect crystal, and the semilocal search for the defect's structures."]}}